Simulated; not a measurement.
{"formula": "La2Ag3AuAl4", "space_group": "P-4m2", "property": "optical response and colour of a metal", "method": {"name": "r²SCAN", "program": "dft", "known_error": "In our tests on 21 metals, its reflectance near 633 nm missed the measured one by 4 percentage points in the median, but by 19 to 28 in copper, TiN and AuAl₂, and in an earlier test by 38 in VN."}, "notes": ["The spectrum is that of independent particles, without local fields or spin–orbit coupling. The free electrons' damping isn't calculated, but taken as 0.1 eV. The transitions between bands are smeared by 0.1 eV, and their lifetimes, which would smooth peaks and dips, are left out.", "A reflectance is a flat surface's at normal incidence, and the colour is that of its mirror reflection in daylight. They and ε are means over polarisations. The film is free-standing and has that mean ε, and the sunlight is AM1.5G. The sphere is far smaller than the wavelength, and a value for a range is a mean over photon energy.", "r²SCAN puts the filled d bands of Ag too high, so any transitions from them begin too low, in a true metal by some tenths of an eV. r²SCAN misplaces the f levels of La, so the transitions from or to them are unreliable.", "The lowest plasmon is taken as the first energy at which ε₁ rises through zero with an ε₂ under 2, or under 5 if that zero is sharp. The strongest peak of energy loss can lie far higher. Over 8 eV ε₁ often grazes zero, so the plasmon can be many eV wide, and another zero could have counted. Its energy hasn't been tested against measurement."], "values": {"unscreened_plasma_energy_of_free_electrons_eV": 4.68, "least_unscreened_plasma_energy_over_polarisations_eV": 3.77, "polarisation_of_plasmon_and_onset": "across c", "lowest_plasmon_eV": 11.84, "interband_onset_eV": null, "reflectance_percent": {"450 nm": 54, "550 nm": 54, "633 nm": 53, "650 nm": 53}, "permittivity_at_633_nm": {"ε1": -3.2, "ε2": 16}, "interband_ε2": {"0.5 eV": 65, "0.75 eV": 38, "1 eV": 26, "1.25 eV": 20, "1.5 eV": 16, "2 eV": 16, "3 eV": 6.4, "5 eV": 8.6}, "plasmonic_quality_−ε1/ε2_at_633_nm": 0.19, "colour_CIELAB": {"L*": 79, "a*": -1, "b*": 2, "C*": 2}, "sunlight_absorbed_by_an_opaque_piece_percent": 38, "daylight_through_a_10_nm_film_percent": 31, "width_of_hyperbolic_range_eV": 0.0, "absorption_of_a_small_sphere_in_water_um2_per_um3": {"400 to 700 nm": 25, "700 to 1350 nm": 6.8}, "mean_interband_ε2_from_800_to_2500_nm": 30}, "structure": {"cell": {"a": 4.449, "c": 10.713}, "sites": [["La", "2g", 0, 0.5, 0.2491], ["Ag", "1a", 0, 0, 0], ["Ag", "2g", 0, 0.5, 0.6307], ["Au", "1b", 0.5, 0.5, 0], ["Al", "1c", 0.5, 0.5, 0.5], ["Al", "1d", 0, 0, 0.5], ["Al", "2g", 0, 0.5, 0.8715]], "relaxed_in": "r²SCAN", "starting_structure": "a calculated one from the Alexandria database"}, "ground_state": {"method": "r²SCAN", "program": "dft", "energy_above_hull_meV_per_atom": 44, "magnetic_order": "none"}, "notes_on_the_results": {"notes": ["The free electrons' plasma energy is 4.68 eV (5.1 across c and 3.8 along c). The plasmon is given for light polarised across c, where the crystal conducts best. That polarisation's ε₁ first rises through zero at 3.13 eV, but with an ε₂ of 5.7 that is too damped to count as a plasmon. The lowest zero that is sharp, or has little loss, is the plasmon at 11.84 eV.", "Up to 8 eV, the mean ε₂ of the transitions between bands has a local peak of 10 at 4.0 eV. For light polarised across c, the ε₂ of the transitions between bands is already over 1 at 0.3 eV, the lowest energy that is looked at, so no onset is given. A clear window, in which it stays under 1 just above the plasmon, is looked for only where the plasmon lies under 5 eV.", "At 633 nm, by axis, ε is −4.0 + 20i across c and −1.4 + 9.3i along c. Depending on the polarisation, it reflects 58% across c and 45% along c, a contrast of 13 points.", "Between 0.5 and 5 eV, a small sphere of it in water absorbs with its most prominent peak at 2.92 eV, where its cross-section for each volume is 48 μm² per μm³ and ε is −2.8 + 5.7i for the polarisation that absorbs most. By 5 eV that cross-section has risen further, to 64. The sphere's plasmon needs ε₁ near −3.5 and a small ε₂.", "From 3.99 eV to 4.88 eV, ε₁ is negative for one polarisation and positive for another, and that is the widest of several such stretches. But to count as hyperbolic it has to be larger in size than ε₂ in both, and no such range is 0.05 eV wide. Within that stretch it comes nearest at 4.64 eV, where ε is −2.5 + 8.7i across c and 1.0 + 9.0i along c."]}, "run_times": {"this_property": ["r²SCAN single point with independent-particle optics (10 atoms, 294 k-points, 147-point k-mesh for the optics, 143 bands, k·p interpolation between the k-points): 92 s on 4 vCPUs (AMD EPYC)."]}}